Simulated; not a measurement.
{"what": "The least recoil energy that knocks Cl off a surface, as in sputtering and in the ion step of plasma atomic layer etching", "surface": "bare Al(110), then modified (added Cl: 2 in the cell, or 2.2 per nm²)", "kick": "It's given to the Cl atom, along the outward normal.", "series": "Other records change the material, its ending, the modifier, its coverage, the kicked atoms or the angle.", "method": "Born–Oppenheimer molecular dynamics in plane-wave PAW DFT, with r²SCAN in VASP, a cutoff of 400 eV and no dipole correction. It has a shifted 2×2 mesh, Gaussian smearing of 0.2 eV, whose free energy it follows, and the PAW files Al and Cl.", "search": "The kicked atoms are given one common velocity, and the rest start still, at 0 K. Velocity Verlet moves them on VASP's forces, with no thermostat and a time step that keeps each move under about 0.1 Å. As bonds stretch, the electrons are solved again from spin-polarised starts, and a lower state is taken. A trial near the threshold then goes back to about where that state became the lower. The energy that it still gains is added to the outward motion of the kicked atoms and their ligands. A trial ends once the leading atom has turned back, or has come clear, with whatever it carries, by 2.5 Å more than the covalent radii's sum and at least 4 Å, or by 0.8 Å less once it's over the whole slab and pulled by under 0.2 eV/Å. One that does neither in 1.6 ps or 700 steps, or that nears the slab's next image, counts as not leaving. One that is clear counts as leaving if it has energy to spare. That is its kinetic energy along the normal, less the binding that remains and the numerical drift of the total energy, of which a hot molecule, or one with atoms that weren't kicked, is charged only its rise's share. The binding comes from the slab and the fragment calculated apart, each neutral and as it stands. Kicks are tried until one that takes it off and one that doesn't lie within 6%. That assumes that a stronger kick never does less, which can fail where the atom runs into others or can take them with it. Where that seemed likely, a weaker kick was tried too.", "limits": "This is one site and one direction, and counts only the first flight. What leaves is taken to be neutral, and the electrons stay in their lowest state that was found. Their total spin is free to change, which a real flight may be too quick for, and would then cost more. There are no vibrations, which would spread the threshold, and no spin–orbit coupling, which would lower it for a heavy open-shell atom. It isn't the ion energy at which sputtering begins, since an ion passes on only part of its energy, and that has to be turned outwards.", "check_against_measurements": "Three thresholds in r²SCAN were checked against electron-beam damage. A threshold's largest part is the energy to free an atom, which was checked by 24 elements' cohesive energies, without zero-point or spin–orbit terms. In r²SCAN those are a mean of 0.36 eV (6%) off, and the differences between elements 0.51 eV (25%), of which 94% have the right sign. The three thresholds meet the marks that were set beforehand, but those differences miss theirs, of 20%, so a comparison between elemental solids is rough. Its bonds to other elements weren't checked.", "slab": "Al₆₄Cl₂, over 90 Å². The slab was cut from the bulk crystal, with 8 atomic layers. The lowest 3 are held at the bulk's places. The modified layer is the lowest, in r²SCAN+rVV10 in our DFT code, of those that learned potentials proposed after 6,229 trial structures. A plasma leaves a layer that is less ordered, and often thicker. Its lattice is r²SCAN+rVV10's, from our DFT code. Its free atoms were relaxed in r²SCAN in VASP, to a largest force of 0.04 eV/Å.", "threshold_in_r²SCAN": {"eV": 5.01, "between_eV": [4.991, 5.266], "found": "where the spare energy vanishes, by interpolation", "the_Cl_leaves_just_above_it_as": "Cl", "ratio_to_the_frozen_removal_energy": 1.32}, "the_kicked_atoms": {"about": "In r²SCAN, before the kick. Bonds are judged by distance, up to 1.25 times the covalent radii's sum, but none is counted between a compound's cations, and only one for an H on a non-metal. Bader's charges scatter by about 0.1 e between like atoms.", "kicked_mass_Da": 35.5, "depth_of_the_Cl_under_the_highest_atom_Å": 0.0, "bonds_to_the_rest_Å": {"Cl–Al": [2.14]}, "Bader_charges_e": {"the_kicked_Cl": -0.82, "mean_of_the_atoms_that_hold_it": {"Al": 0.74}}}, "frozen_removal_energy": {"about": "The energy to take the kicked atoms far away with every atom frozen, theirs and the slab's, as single points on the r²SCAN structure. The slab and the free atoms are each neutral, and each the lowest that a few starting spins led to. The other methods start from r²SCAN's electronic states, and only rVV10 has long-range dispersion. Nothing relaxes, so it's more than a desorption energy.", "eV": {"r²SCAN": 3.79, "r²SCAN+rVV10": 3.88, "PBEsol": 3.94, "RPBE": 3.5}, "the_methods": "agree that it costs energy", "spread_eV": 0.44, "spread_%_of_r²SCAN's": 11.5, "moments_in_r²SCAN_μB": {"free Cl": 1, "the slab that is left": 0.0}}, "trials_in_r²SCAN": [{"kick_eV": 4.991, "outcome": "Cl comes clear, but would fall back", "after_fs": 121, "steps_calculated": 42, "highest_rise_Å": 3.6, "kinetic_energy_along_the_normal_eV": 0.63, "binding_that_remains_eV": 0.7, "spare_eV": -0.03, "gained_by_changes_of_spin_state_eV": 0.02, "drift_of_the_total_energy_%_of_the_kick": -0.9}, {"kick_eV": 5.266, "outcome": "Cl leaves", "after_fs": 100, "steps_calculated": 39, "highest_rise_Å": 3.45, "kinetic_energy_along_the_normal_eV": 1.12, "binding_that_remains_eV": 0.67, "spare_eV": 0.47, "gained_by_changes_of_spin_state_eV": 0.01, "drift_of_the_total_energy_%_of_the_kick": -0.3}, {"kick_eV": 5.61, "outcome": "Cl leaves", "after_fs": 88, "steps_calculated": 38, "highest_rise_Å": 3.37, "kinetic_energy_along_the_normal_eV": 1.61, "binding_that_remains_eV": 0.67, "spare_eV": 0.97, "gained_by_changes_of_spin_state_eV": 0.02, "drift_of_the_total_energy_%_of_the_kick": -0.7}], "the_slowest_flight_that_left": {"about": "In r²SCAN, after the kick of 5.266 eV. The rise, the kinetic energy and the pull are along the normal, for the centre of mass of the kicked atoms with any ligands that hung on them, less any that have broken away. Their moment is that within the PAW spheres, which hold only part of it.", "columns": ["fs", "rise_Å", "kinetic_energy_eV", "the_cell's_potential_energy_eV", "pull_back_eV_per_Å", "moment_μB"], "rows": [[9.96, 0.52, 4.44, 0.79, 2.21, 0.0], [21.62, 1.05, 3.33, 1.75, 1.89, 0.0], [35.15, 1.58, 2.45, 2.51, 1.4, 0.0], [48.12, 2.03, 1.91, 3.03, 1.02, 0.0], [65.86, 2.56, 1.46, 3.56, 0.66, 0.0], [82.27, 3.01, 1.25, 3.87, 0.44, 0.3]], "hardest_pull_eV_per_Å": 2.24, "at_a_rise_of_Å": 0.61, "as_Cl_comes_clear": {"angle_from_the_normal_deg": 1, "kinetic_energy_of_its_sideways_motion_eV": 0.0, "kinetic_energy_of_the_slab_eV": 0.06, "largest_move_of_an_atom_of_the_slab_Å": 0.94}}, "least_energy_of_a_particle_that_could_give_the_kick": {"about": "By the kinematics of one elastic head-on collision, from the r²SCAN threshold. They hold only for one direct hit from behind the atom, as by an electron that has crossed a thin foil, and aren't thresholds for a plasma's ions.", "an_ion_eV": {"He": 13.7, "Ne": 5.41, "Ar": 5.02, "Kr": 5.99, "Xe": 7.47}, "an_electron_keV": 75.3}, "tests_of_the_method": {"The frozen removal energy in r²SCAN on a shifted 3×4 mesh": {"eV": 3.72, "difference_eV": -0.08, "difference_%": -2.0}}, "structure": {"about": "In Å, with atoms counted from 0.", "cell": [[11.281, 0.0, 0.0], [0.0, 7.977, 0.0], [0.0, 0.0, 26.1]], "symbols": ["Al", "Al", "Al", "Al", "Al", "Al", "Al", "Al", "Al", "Al", "Al", "Al", "Al", "Al", "Al", "Al", "Al", "Al", "Al", "Al", "Al", "Al", "Al", "Al", "Al", "Al", "Al", "Al", "Al", "Al", "Al", "Al", "Al", "Al", "Al", "Al", "Al", "Al", "Al", "Al", "Al", "Al", "Al", "Al", "Al", "Al", "Al", "Al", "Al", "Al", "Al", "Al", "Al", "Al", "Al", "Al", "Al", "Al", "Al", "Al", "Al", "Al", "Al", "Al", "Cl", "Cl"], "positions": [[1.41, 1.994, 2.0], [1.41, 5.983, 2.0], [4.23, 1.994, 2.0], [4.23, 5.983, 2.0], [7.051, 1.994, 2.0], [7.051, 5.983, 2.0], [9.871, 1.994, 2.0], [9.871, 5.983, 2.0], [2.82, 3.988, 3.41], [2.82, 0.0, 3.41], [5.64, 3.988, 3.41], [5.64, 0.0, 3.41], [8.461, 3.988, 3.41], [8.461, 0.0, 3.41], [0.0, 3.988, 3.41], [0.0, 0.0, 3.41], [4.23, 5.983, 4.82], [4.23, 1.994, 4.82], [7.051, 5.983, 4.82], [7.051, 1.994, 4.82], [9.871, 5.983, 4.82], [9.871, 1.994, 4.82], [1.41, 5.983, 4.82], [1.41, 1.994, 4.82], [5.634, 0.0, 6.258], [5.636, 3.988, 6.252], [8.455, 0.0, 6.242], [8.455, 3.988, 6.228], [0.005, 0.0, 6.228], [0.006, 3.988, 6.242], [2.824, 0.0, 6.251], [2.827, 3.988, 6.258], [7.041, 2.003, 7.725], [7.041, 5.973, 7.725], [9.871, 1.993, 7.703], [9.871, 5.982, 7.703], [1.419, 1.985, 7.725], [1.419, 5.991, 7.725], [4.23, 1.994, 7.746], [4.23, 5.982, 7.746], [8.452, 3.988, 9.112], [8.471, -0.001, 9.1], [-0.01, 3.988, 9.1], [0.009, -0.001, 9.112], [2.837, 3.988, 9.176], [2.806, -0.001, 9.149], [5.655, 3.988, 9.148], [5.623, -0.001, 9.176], [9.871, 5.982, 10.545], [9.871, 1.993, 10.545], [1.406, 5.948, 10.617], [1.406, 2.026, 10.617], [4.23, 5.981, 10.681], [4.23, 1.993, 10.682], [7.054, 6.015, 10.617], [7.054, 1.96, 10.618], [-0.007, -0.001, 11.856], [-0.062, 3.987, 11.851], [2.762, -0.001, 11.878], [2.816, 3.987, 12.042], [5.643, -0.002, 12.042], [5.699, 3.987, 11.878], [8.522, -0.001, 11.851], [8.467, 3.987, 11.855], [5.69, -0.009, 14.179], [2.775, 3.984, 14.179]], "held_atoms": [0, 1, 2, 3, 4, 5, 6, 7, 8, 9, 10, 11, 12, 13, 14, 15, 16, 17, 18, 19, 20, 21, 22, 23], "kicked_atoms": [64], "direction_of_the_kick": [0, 0, 1], "moves_of_over_0.2_Å_by_the_end_of_the_trial_at_5.266_eV": {"Al 60": [0.0, 0.0, 0.94], "Cl 64": [0.01, 0.0, 3.45]}}, "run_times": ["r²SCAN relaxation in VASP (66 atoms): 911 s on 32 vCPUs (Intel Xeon).", "single point in VASP (r²SCAN), 7 runs (65 to 66 atoms): 348 to 836 s each on 32 vCPUs (AMD EPYC, Intel Xeon).", "single points of a free atom or molecule in VASP, in several spin states (r²SCAN) (1 atoms): 31 s on 16 vCPUs (AMD EPYC).", "a leg of a r²SCAN trajectory in VASP, 5 runs (66 atoms): 1,837 to 5,217 s each on 32 vCPUs (AMD EPYC, Intel Xeon).", "single points in VASP (r²SCAN, r²SCAN+rVV10, PBEsol, RPBE), 2 runs (65 to 66 atoms): 279 to 582 s each on 32 vCPUs (AMD EPYC).", "single points of a free atom or molecule in VASP, in several spin states (r²SCAN, r²SCAN+rVV10, PBEsol, RPBE) (1 atoms): 41 s on 16 vCPUs (AMD EPYC).", "r²SCAN single point in VASP, with Bader's charges by critic2 (66 atoms): 374 s on 32 vCPUs (AMD EPYC)."]}